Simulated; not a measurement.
{"formula": "SnGe3O8", "space_group": "Immm", "property": "phonon-limited carrier mobility", "of": {"carriers": "holes"}, "method": {"name": "Iterated Boltzmann equation with all phonons and electron–phonon matrix elements in PBEsol at the structure given, dipoles and quadrupoles included, on bands that our own script fitted to HSE06's, without spin–orbit coupling", "program": "ABINIT 10.8.3, and our DFT code for HSE06's bands", "known_error": "It leaves out defects, dopants, polarons and two-phonon scattering, and in our tests ten mobilities of crystals without oxygen came out 0.7 to 3.2 times those measured, and those of KTaO₃'s and anatase's electrons, which lie in bands of d states, five and eight times."}, "notes": ["The mobility is the ordered model's. Order can split the bands' edges, and scattering by disorder is left out, so the disordered alloy's may be several times lower.", "The conductivity mass is the harmonic mean over three axes.", "Values without an axis are means over directions.", "The acoustic phonons' share is that of the resistivity's mean over directions, on the coarser mesh of wavevectors.", "The remaining notes are on the crystal's structure and ground state.", "The gap of an oxide of Zn, Cd, In or tetravalent Sn in r²SCAN is often half the real one."], "structure": {"cell": {"a": 5.914, "b": 6.322, "c": 6.424}, "sites": [["Sn", "2a", 0, 0, 0], ["Ge", "2b", 0, 0.5, 0.5], ["Ge", "4f", 0.2527, 0.5, 0], ["O", "4i", 0, 0, 0.3144], ["O", "4j", 0.5, 0, 0.3107], ["O", "8n", 0.2667, 0.1998, 0]], "relaxed_in": "r²SCAN", "starting_structure": "an ordered model of a disordered alloy, made by putting other elements into a structure from the Materials Project or the Crystallography Open Database and relaxing it with the learned potential PET-OMat"}, "values": {"drift_mobility_300K_cm2_per_V_s": 24, "drift_mobility_by_axis_300K_cm2_per_V_s": {"a": 22, "b": 28, "c": 23}, "weighted_mobility_300K_cm2_per_V_s": 40, "diffusion_coefficient_300K_cm2_per_s": 0.62, "momentum_relaxation_time_300K_fs": 20, "acoustic_branches_share_of_resistance_to_nearest_5_percent": 5, "conductivity_mass_300K_in_electron_masses": 1.4, "conductivity_mass_by_axis_300K_in_electron_masses": {"a": 1.9, "b": 1.3, "c": 1.2}, "density_of_states_mass_of_all_valleys_300K_in_electron_masses": 1.4, "effective_density_of_states_300K_1e19_per_cm3": 4.1, "modelled_seebeck_coefficient_at_1e18_per_cm3_300K_microvolt_per_K": 480, "modelled_highest_power_factor_300K_microwatt_per_cm_K2": 4.2, "electronic_permittivity": 4.0, "static_permittivity": 16.1, "highest_phonon_energy_meV": 103}, "ground_state": {"method": "r²SCAN", "program": "our DFT code", "energy_above_hull_meV_per_atom": 42, "magnetic_order": "none"}, "notes_on_the_results": {"notes": ["The holes lie in one valley at Γ.", "The permittivities are PBEsol's, with its gap widened by 1.96 eV, as much as HSE06 widens it between PBEsol's edges. With so large a part from the lattice, this calculation tends to overstate the static permittivity, sometimes twofold or more. 1/ε∞ − 1/ε₀, together with the polar phonons' energy, sets how strongly those of long wavelength scatter. At shorter wavelengths the scattering keeps more of PBEsol's own screening.", "The Seebeck coefficient and the power factor are from a model with these carriers alone, in which the conductivity is a power of the energy, fitted to the Boltzmann equation's solution. The power factor is the highest within the doping that the model covers, at about 4 × 10¹⁹ per cm³. The model leaves out scattering by dopants, screening by their carriers, and phonon drag. In our tests on 19 samples of seven crystals, within the doping that it covers, the model gave 0.3 to 1.4 times the measured Seebeck coefficients, and typically 0.8 times. It gave 1.2 to 6 times four measured power factors. Whether a crystal with so wide a gap can be doped that far isn't calculated. With a third as many wavevectors the power factor is 13% higher.", "With PBEsol's own bands (conductivity mass 1.4 mₑ) and electronic permittivity (4.6), the mobility would be about the same. With a third as many wavevectors for the carriers, the mobility is 10% higher, so a finer mesh would probably lower it further. That is for the mean. The coarser mesh gives 24 along a, 30 along b and 25 along c."]}, "run_times": {"this_property": ["ABINIT, PBEsol search for band valleys with its ground state (12 atoms): 11 min on 32 vCPUs (Intel Xeon).", "ABINIT, PBEsol DFPT electron–phonon coupling with its ground state and iterative Boltzmann mobilities (12 atoms, 3×3×3 q-mesh, k-meshes up to 24×24×24 near the band edge): 2.4 h on 60 vCPUs (AMD EPYC)."]}}